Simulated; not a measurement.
{"formula": "Sc3RuGa3Ge2", "space_group": "P-62m", "property": "relaxed structure and formation energy", "method": {"name": "r²SCAN", "program": "dft", "known_error": "On alloys and other crystals with few anions or none in our tests, it missed measured formation enthalpies by 0.05 eV per atom and volumes by 1.5% on average. Its competing phases and elements may have used one too. Put on one zero, their energies agreed within 0.13 meV per atom in nine of ten, but about one magnetic run in fifty ended in another state."}, "notes": ["A learned potential took the relaxation's first steps, and DFT finished it. No distortion of lower symmetry was looked for, except any that an order of spins or orbitals brings, so the crystal may be unstable against one.", "The hull is built from a list of measured and predicted phases of these elements, in the same method. Most of those were relaxed by a learned potential and then loosely by DFT, which in a few left the potential's cell as it was.", "In our tests the cohesive energies of 22 transition metals missed by 0.4 eV per atom on average, and a compound carries its elements' errors in proportion.", "The states at the Fermi level are averaged over about 0.1 eV.", "Our list of phases has no other structure of this formula, so none was compared."], "values": {"formation_energy_eV_per_atom": -0.765, "energy_above_hull_meV_per_atom": 0, "cohesive_energy_eV_per_atom": 4.62, "band_gap_eV": 0.0, "states_at_fermi_level_per_eV_per_atom": 0.25, "unenhanced_sommerfeld_coefficient_mJ_per_K2_per_mol_of_atoms": 0.58, "density_g_per_cm3": 6.28, "volume_Å3_per_atom": 17.36, "magnetic_order": "none", "dimensions_of_bonding": 3, "is_polar": false, "nearest_neighbours_Å": {"Ru–Ga": 2.58, "Ga–Ge": 2.6, "Sc–Ru": 2.77}, "neighbours": {"Sc": "1 Ru at 2.77 Å, 4 Ge at 2.85 Å, 6 Ga (2 at 3.08 and 4 at 3.15 Å) and 4 Sc at 3.47 Å", "Ru": "6 Ga at 2.58 Å and 3 Sc at 2.77 Å", "Ga": "2 Ru at 2.58 Å, 2 Ge at 2.60 Å, 2 Ga at 2.73 Å and 6 Sc (2 at 3.08 and 4 at 3.15 Å)", "Ge": "3 Ga at 2.60 Å and 6 Sc at 2.85 Å"}, "shortest_distances_of_other_pairs_Å": {"Ge–Ge": 3.84}, "lowest_mixture_of_other_formulas": [{"formula": "ScRuGa3", "space_group": "Pm-3m", "share_of_atoms": 0.556, "formation_energy_eV_per_atom": -0.614, "structure_is_by_analogy": true}, {"formula": "ScGe", "space_group": "Cmcm", "share_of_atoms": 0.444, "formation_energy_eV_per_atom": -0.895, "structure_is_from": "the Materials Project"}], "energy_above_that_mixture_meV_per_atom": -27}, "structure": {"cell": {"a": 6.659, "c": 4.068}, "sites": [["Sc", "3f", 0.4155, 0, 0], ["Ru", "1a", 0, 0, 0], ["Ga", "3g", 0.7629, 0, 0.5], ["Ge", "2d", "1/3", "2/3", 0.5]], "relaxed_in": "r²SCAN", "before_relaxation": {"source": "a calculated one from the Alexandria database", "space_group": "P-62m", "cell": {"a": 6.712, "c": 4.076}, "sites": [["Sc", "3f", 0.4163, 0, 0], ["Ru", "1a", 0, 0, 0], ["Ga", "3g", 0.7614, 0, 0.5], ["Ge", "2d", "1/3", "2/3", 0.5]]}}, "notes_on_the_results": {"notes": ["The formation energy is relative to hcp Sc (ferromagnetic in r²SCAN, unlike the real metal; the moments lower it by about 40 meV per atom), hcp Ru, α-Ga and diamond Ge.", "The relaxed crystal is itself among the listed phases, one from Alexandria.", "No lower state came from starting with parallel spins.", "It has no gap, as the valence and conduction bands overlap, by at least 0.51 eV."]}, "run_times": {"relaxation_and_ground_state": ["The learned potential PET-MAD, first guess at the structure, which DFT may not use (9 atoms): 17 s on 4 vCPUs (AMD EPYC).", "r²SCAN single point, 5 runs (9 atoms): from 12 s (243 k-points, light settings) to 28 s (768 k-points) on 4 vCPUs (AMD EPYC), summing to 97 s.", "r²SCAN relaxation (9 atoms, 324 k-points, 5 steps): 32 s on 4 vCPUs (AMD EPYC).", "r²SCAN single point with band energies, 2 runs (9 atoms, 360 k-points): 24 s (bands at 8 k-points) and 45 s (bands at 134 k-points) on 4 vCPUs (AMD EPYC).", "r²SCAN single point with band energies (9 atoms, 360 k-points, bands at 409 k-points): 19 s on 16 vCPUs (AMD EPYC).", "Together these used 19 vCPU-minutes."]}}